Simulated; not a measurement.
{"formula": "Sr6PdAg5", "space_group": "Cmmm", "property": "optical response and colour of a metal", "method": {"name": "r²SCAN", "program": "dft", "known_error": "In our tests on 21 metals, its reflectance near 633 nm missed the measured one by 4 percentage points in the median, but by 19 to 28 in copper, TiN and AuAl₂, and in an earlier test by 38 in VN."}, "notes": ["The spectrum is that of independent particles, without local fields or spin–orbit coupling. The free electrons' damping isn't calculated, but taken as 0.1 eV. The transitions between bands are smeared by 0.1 eV, and their lifetimes, which would smooth peaks and dips, are left out.", "A reflectance is a flat surface's at normal incidence, and the colour is that of its mirror reflection in daylight. They and ε are means over polarisations. The film is free-standing and has that mean ε, and the sunlight is AM1.5G. The sphere is far smaller than the wavelength, and a value for a range is a mean over photon energy. The dip is the lowest clear local minimum from 390 to 750 nm, and its place is only rough.", "r²SCAN puts the filled d bands of Ag too high, so any transitions from them begin too low, in a true metal by some tenths of an eV.", "The lowest plasmon is taken as the first energy at which ε₁ rises through zero with an ε₂ under 2, or under 5 if that zero is sharp. The strongest peak of energy loss can lie far higher."], "values": {"unscreened_plasma_energy_of_free_electrons_eV": 5.12, "least_unscreened_plasma_energy_over_polarisations_eV": 5.02, "polarisation_of_plasmon_and_onset": "none, as they are those of the mean ε", "lowest_plasmon_eV": 7.47, "interband_onset_eV": null, "reflectance_percent": {"450 nm": 49, "550 nm": 52, "633 nm": 45, "650 nm": 44}, "permittivity_at_633_nm": {"ε1": -0.02, "ε2": 12}, "dip_in_reflectance": {"wavelength_nm": 720, "reflectance_percent": 40}, "interband_ε2": {"0.5 eV": 5.2, "0.75 eV": 1.6, "1 eV": 1.4, "1.25 eV": 3.1, "1.5 eV": 6.6, "2 eV": 12, "3 eV": 6.1, "5 eV": 3.3}, "plasmonic_quality_−ε1/ε2_at_633_nm": 0.0, "colour_CIELAB": {"L*": 76, "a*": -6, "b*": 1, "C*": 6}, "sunlight_absorbed_by_an_opaque_piece_percent": 41, "daylight_through_a_10_nm_film_percent": 37, "width_of_hyperbolic_range_eV": 0.0, "absorption_of_a_small_sphere_in_water_um2_per_um3": {"400 to 700 nm": 31, "700 to 1350 nm": 14}, "mean_interband_ε2_from_800_to_2500_nm": 3.0}, "structure": {"cell": {"a": 5.448, "b": 16.34, "c": 7.764}, "sites": [["Sr", "4k", 0, 0, 0.242], ["Sr", "8n", 0, 0.3371, 0.2467], ["Pd", "2b", 0.5, 0, 0], ["Ag", "2c", 0.5, 0, 0.5], ["Ag", "4i", 0, 0.1704, 0], ["Ag", "4j", 0, 0.1675, 0.5]], "relaxed_in": "r²SCAN", "starting_structure": "a calculated one from the Alexandria database"}, "ground_state": {"method": "r²SCAN", "program": "dft", "energy_above_hull_meV_per_atom": 66, "magnetic_order": "none"}, "notes_on_the_results": {"notes": ["The free electrons' plasma energy is 5.12 eV (5.1 along a, 5.0 along b and 5.2 along c). The mean ε₁ first rises through zero at 1.70 eV, but with an ε₂ of 9.0 that is too damped to count as a plasmon. The lowest zero that is sharp, or has little loss, is the plasmon at 7.47 eV. By axis, the lowest plasmons are: 7.46 eV (a zero at 1.68 eV is too damped) along a, 7.45 eV (a zero at 1.70 eV is too damped) along b and 4.34 eV (a zero at 1.73 eV is too damped) along c.", "Up to 8 eV, the mean ε₂ of the transitions between bands has local peaks of 12 at 2.1 eV and 3.6 at 5.3 eV. It is already over 1 at 0.3 eV, the lowest energy that is looked at, so no onset is given. A clear window, in which it stays under 1 just above the plasmon, is looked for only where the plasmon lies under 5 eV.", "At 633 nm, by axis, ε is 0.21 + 12i along a, 0.08 + 12i along b and −0.34 + 11i along c.", "Between 0.5 and 5 eV, a small sphere of it in water absorbs with its most prominent peak at 3.80 eV, where its cross-section for each volume is 103 μm² per μm³ and ε is −2.0 + 3.0i for the polarisation that absorbs most. The sphere's plasmon needs ε₁ near −3.5 and a small ε₂.", "From 5.73 eV to 5.92 eV, ε₁ is negative for one polarisation and positive for another, and that is the widest of several such stretches. But to count as hyperbolic it has to be larger in size than ε₂ in both, and no such range is 0.05 eV wide. Within that stretch it comes nearest at 5.80 eV, where ε is −0.11 + 3.2i along a, 0.01 + 3.1i along b and 0.03 + 3.2i along c."]}, "run_times": {"this_property": ["r²SCAN single point with independent-particle optics (12 atoms, 200 k-points, 100-point k-mesh for the optics, 219 bands, k·p interpolation between the k-points): 3.6 min on 4 vCPUs (Intel Xeon)."]}}